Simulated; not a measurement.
{"material": "amorphous La₀.₈Sm₀.₂O₁.₅ on 4H-SiC", "family": "amorphous insulators on GaN and silicon carbide", "design": {"channel": "4H-SiC", "host": "La", "guest": "Sm", "share": 0.2, "nitrogen": 0}, "what": "one cell of amorphous La₀.₈Sm₀.₂O₁.₅", "formula": "La29Sm7O54", "method": "Quenched from the melt with the learned potential PET-MAD, which also gave the vibrations, and relaxed with its cell in r²SCAN (our DFT code). The gap with vibrations is from one snapshot, so its difference from the gap at rest is noisy. A gap is at Γ. It passes over one filled level for every 20 anions, and up to as many empty ones that are spread over fewer than ten atoms. The optical permittivity is from r²SCAN in VASP.", "check_against_measurements": {"summary": "Barriers for holes were compared with 18 photoemission values from three groups, mostly of simple oxides on GaN. A change of insulator within one group's values was 0.63 eV off, against 1.03 eV for predicting no change, but among the metal oxides alone it was hardly better than predicting no change. Barriers for electrons failed the same check (1.6 eV off, no better than no change), and oxynitrides, the interface's own dipole and the other properties are unchecked.", "properties": {"barrier for holes": {"bar": "missed, with an error in a change of 0.63 eV, where 0.5 was allowed and predicting no change gives 1.03", "least_change_taken_as_resolved": "0.65 eV"}}, "failed": {"barrier for electrons": "an error in a change of 1.63 eV, against a bar of 0.50 and 1.60 for predicting no change"}}, "known_limit": "Against 12 measured cases on GaN and SiC, ten of this method's conduction edges were within about 0.8 eV, as often high as low. MgO's was about 3 eV too low, and that of an oxide of Al and Ti 1.5 eV too high. So a change in the barrier for electrons between insulators was no better than predicting none. Where our DFT code holds a lanthanide's 4f shell in the core, it uses pslibrary's PAW files with an added f projector. That projector was set by agreement with VASP, so a repeat in VASP isn't wholly independent.", "caveats": ["The learned potential treated Sm as Y. DFT has Sm with its 4f shell in the core, so the edges leave out any 4f levels.", "By our own rule, a cell is partly crystallised if its cations' strongest Bragg peak is over half a perfect crystal's. Glassy ones have 0.15 to 0.4 of it, and some lie between.", "The hybrid's gaps of these glasses can miss those of real films by about 2 eV either way. Silica's is 9.9 eV against a measured 8.9 (Afanas'ev and Stesmans, 2000), and MgO's barriers on GaN are 2.3 eV for holes and 0.1 for electrons, against a measured 1.2 and 2.8 (Supardan and colleagues, 2019)."], "quench_ps": 13.8, "partly_crystallised": false, "density_g_cm3": 6.494, "optical_permittivity_zz": 4.29, "gap_ev": {"r2scan": 3.909, "hse06": 4.889, "dielectric_dependent_pbe0": 5.479, "dielectric_dependent_pbe0_with_vibrations": 5.18}, "cations": {"La": {"anions_around": 6.621, "median_bond_angstrom": 2.491}, "Sm": {"anions_around": 6.143, "median_bond_angstrom": 2.347}}, "largest_force_left_ev_angstrom": 0.034, "structure_from_learned_potential": {"lattice_angstrom": [[11.456, 0.0, 0.0], [0.0, 11.456, 0.0], [0.0, 0.0, 11.456]], "sites_fractional": [["La", 0.6116, 0.7321, 0.8066], ["Sm", 0.4685, 0.0517, 0.4161], ["Sm", 0.4499, 0.5891, 0.402], ["La", 0.3688, 0.8647, 0.6221], ["O", 0.7813, 0.1823, 0.504], ["La", 0.9343, 0.7834, 0.2829], ["La", 0.9192, 0.7581, 0.841], ["La", 0.7011, 0.5506, 0.2331], ["O", 0.6923, 0.4374, 0.0427], ["La", 0.1291, 0.5617, 0.1395], ["O", 0.3989, 0.7223, 0.7591], ["O", 0.0323, 0.9847, 0.2156], ["La", 0.33, 0.3433, 0.2995], ["Sm", 0.6394, 0.7957, 0.4095], ["O", 0.0694, 0.7161, 0.4292], ["O", 0.686, 0.1582, 0.7855], ["O", 0.4266, 0.3011, 0.1002], ["La", 0.3392, 0.3608, 0.9326], ["O", 0.0329, 0.0566, 0.9633], ["O", 0.1112, 0.7543, 0.1805], ["La", 0.2531, 0.793, 0.3437], ["O", 0.7221, 0.4032, 0.6282], ["La", 0.8409, 0.1009, 0.906], ["O", 0.1983, 0.9228, 0.5024], ["O", 0.5555, 0.9197, 0.718], ["Sm", 0.4221, 0.5501, 0.6683], ["Sm", 0.3396, 0.2452, 0.6098], ["O", 0.1145, 0.8584, 0.7953], ["La", 0.7277, 0.0066, 0.6318], ["La", 0.619, 0.3176, 0.4705], ["O", 0.3014, 0.7806, 0.0149], ["La", 0.9011, 0.2603, 0.632], ["O", 0.7882, 0.6545, 0.3985], ["La", 0.6682, 0.9197, 0.0802], ["O", 0.5302, 0.5307, 0.8221], ["O", 0.2471, 0.5056, 0.7395], ["La", 0.2215, 0.6881, 0.854], ["La", 0.1387, 0.0763, 0.3652], ["O", 0.7909, 0.1218, 0.1114], ["La", 0.8191, 0.0712, 0.3279], ["O", 0.146, 0.4501, 0.3329], ["O", 0.5728, 0.6424, 0.5505], ["O", 0.7478, 0.3508, 0.3004], ["O", 0.9866, 0.3991, 0.1191], ["O", 0.0134, 0.649, 0.67], ["O", 0.2192, 0.2029, 0.1968], ["O", 0.5818, 0.7593, 0.9993], ["O", 0.5577, 0.6889, 0.27], ["O", 0.8076, 0.8016, 0.6635], ["O", 0.1486, 0.292, 0.9252], ["La", 0.4868, 0.0849, 0.8261], ["La", 0.4329, 0.656, 0.0877], ["O", 0.2966, 0.9698, 0.2363], ["La", 0.1609, 0.9212, 0.069], ["O", 0.5501, 0.0781, 0.0283], ["O", 0.136, 0.2602, 0.6682], ["O", 0.0371, 0.5907, 0.9317], ["O", 0.7892, 0.5999, 0.8318], ["O", 0.5261, 0.4381, 0.3105], ["O", 0.308, 0.1819, 0.4291], ["O", 0.8798, 0.3387, 0.8498], ["La", 0.147, 0.0865, 0.7967], ["O", 0.2833, 0.5372, 0.0063], ["O", 0.3187, 0.6135, 0.2577], ["O", 0.6535, 0.9814, 0.4484], ["O", 0.5232, 0.1587, 0.2767], ["O", 0.3966, 0.4188, 0.5181], ["O", 0.7505, 0.8749, 0.2565], ["O", 0.9584, 0.4387, 0.5386], ["O", 0.326, 0.0629, 0.6951], ["La", 0.0472, 0.2088, 0.1001], ["La", 0.6342, 0.2624, 0.1404], ["O", 0.9849, 0.2064, 0.3201], ["O", 0.9329, 0.07, 0.7137], ["O", 0.4481, 0.2884, 0.7776], ["La", 0.6582, 0.3782, 0.8167], ["La", 0.8124, 0.5922, 0.5953], ["La", 0.071, 0.4184, 0.7952], ["Sm", 0.8691, 0.4953, 0.9938], ["La", 0.0242, 0.8516, 0.5864], ["O", 0.8797, 0.6138, 0.1533], ["O", 0.7858, 0.9009, 0.9152], ["O", 0.2998, 0.0717, 0.9566], ["O", 0.4471, 0.8559, 0.4318], ["La", 0.1407, 0.5512, 0.5262], ["O", 0.9307, 0.9491, 0.4417], ["O", 0.5163, 0.1687, 0.5571], ["Sm", 0.3809, 0.1082, 0.1242], ["La", 0.9459, 0.394, 0.3317], ["O", 0.311, 0.6647, 0.5242]]}, "structure_after_r2scan": {"lattice_angstrom": [[11.573, 0.029, -0.0], [0.029, 10.906, 0.09], [-0.0, 0.09, 12.044]], "sites_fractional": [["La", 0.6062, 0.7502, 0.8207], ["Sm", 0.4635, 0.0429, 0.3666], ["Sm", 0.4552, 0.6104, 0.4299], ["La", 0.3724, 0.875, 0.6196], ["O", 0.8513, 0.1878, 0.4812], ["La", 0.9232, 0.7411, 0.3057], ["La", 0.9307, 0.7746, 0.8271], ["La", 0.678, 0.5176, 0.2409], ["O", 0.7013, 0.4322, 0.0532], ["La", 0.1502, 0.537, 0.1394], ["O", 0.4037, 0.7309, 0.7619], ["O", 0.0199, 0.9411, 0.286], ["La", 0.3438, 0.3748, 0.3018], ["Sm", 0.6537, 0.8109, 0.4084], ["O", 0.0685, 0.7004, 0.4442], ["O", 0.7204, 0.1573, 0.7192], ["O", 0.4052, 0.2856, 0.1243], ["La", 0.3413, 0.3674, 0.9364], ["O", 0.0127, 0.0417, 0.9553], ["O", 0.106, 0.7254, 0.1965], ["La", 0.2292, 0.791, 0.3605], ["O", 0.74, 0.3977, 0.6292], ["La", 0.8172, 0.088, 0.894], ["O", 0.1875, 0.9461, 0.4932], ["O", 0.5613, 0.9295, 0.7077], ["Sm", 0.4147, 0.5332, 0.6903], ["Sm", 0.3183, 0.2429, 0.5894], ["O", 0.1421, 0.8654, 0.7675], ["La", 0.742, 0.9742, 0.6176], ["La", 0.6497, 0.2837, 0.4884], ["O", 0.2733, 0.8796, 0.0234], ["La", 0.9203, 0.2438, 0.6469], ["O", 0.8121, 0.5654, 0.3768], ["La", 0.6919, 0.8742, 0.0998], ["O", 0.5662, 0.5403, 0.8059], ["O", 0.2467, 0.5169, 0.7857], ["La", 0.2449, 0.7182, 0.8763], ["La", 0.1462, 0.0969, 0.3355], ["O", 0.7904, 0.0962, 0.0975], ["La", 0.8241, 0.0782, 0.3084], ["O", 0.143, 0.4236, 0.3407], ["O", 0.6077, 0.6537, 0.5372], ["O", 0.7292, 0.2927, 0.2909], ["O", 0.9652, 0.4432, 0.1534], ["O", 0.0175, 0.6485, 0.6792], ["O", 0.1656, 0.1168, 0.1351], ["O", 0.5413, 0.783, 0.0052], ["O", 0.5662, 0.6974, 0.2693], ["O", 0.7796, 0.7757, 0.7059], ["O", 0.1438, 0.3721, 0.981], ["La", 0.5078, 0.1284, 0.7737], ["La", 0.4064, 0.737, 0.132], ["O", 0.3012, 0.9607, 0.2592], ["La", 0.091, 0.9147, 0.0976], ["O", 0.6228, 0.2023, 0.9275], ["O", 0.1308, 0.2556, 0.6903], ["O", 0.0486, 0.6366, 0.9518], ["O", 0.8403, 0.5581, 0.8364], ["O", 0.5302, 0.4292, 0.3572], ["O", 0.3194, 0.1912, 0.3967], ["O", 0.9093, 0.2958, 0.8717], ["La", 0.1623, 0.078, 0.8099], ["O", 0.3174, 0.5837, 0.029], ["O", 0.325, 0.6057, 0.2796], ["O", 0.6543, 0.0225, 0.4297], ["O", 0.532, 0.0407, 0.184], ["O", 0.349, 0.4396, 0.5205], ["O", 0.771, 0.8785, 0.2709], ["O", 0.9728, 0.4268, 0.548], ["O", 0.3236, 0.0631, 0.695], ["La", 0.0089, 0.2372, 0.0702], ["La", 0.6275, 0.2335, 0.1157], ["O", 0.9845, 0.2037, 0.2634], ["O", 0.9324, 0.0134, 0.7005], ["O", 0.4241, 0.3268, 0.7438], ["La", 0.6988, 0.3891, 0.8258], ["La", 0.8137, 0.5971, 0.5887], ["La", 0.0487, 0.4605, 0.8171], ["Sm", 0.8616, 0.5461, 0.0251], ["La", 0.0356, 0.8541, 0.5853], ["O", 0.8019, 0.6845, 0.1364], ["O", 0.7762, 0.8761, 0.9221], ["O", 0.3316, 0.1526, 0.9166], ["O", 0.4521, 0.851, 0.4325], ["La", 0.1475, 0.5322, 0.5355], ["O", 0.8445, 0.8235, 0.4883], ["O", 0.4993, 0.1687, 0.5515], ["Sm", 0.3527, 0.0747, 0.0909], ["La", 0.9388, 0.381, 0.3544], ["O", 0.3036, 0.6829, 0.541]]}, "run_times": ["r²SCAN and HSE06 on the channel's crystal in our DFT code (8 atoms): 8 s on 16 vCPUs (Intel Xeon).", "melt, quench and vibrations of the glass with PET-MAD, 6 runs (90 atoms): 1,674 to 1,742 s each on 4 vCPUs (AMD EPYC).", "r²SCAN relaxation of the glass in our DFT code, 6 runs (90 atoms): 443 to 1,576 s each on 16 vCPUs (AMD EPYC, Intel Xeon).", "levels of the glass in our DFT code, once with HSE06 and twice with dielectric-dependent PBE0, 6 runs (90 atoms): 306 to 807 s each on 16 vCPUs (AMD EPYC, Intel Xeon).", "melt and quench of the insulator on the channel with PET-MAD, 10 runs (265 atoms): 685 to 6,556 s each on 16 vCPUs (AMD EPYC, Intel Xeon).", "r²SCAN relaxation of the stack in our DFT code, 10 runs (361 atoms): 287 to 1,884 s each on 16 vCPUs (AMD EPYC, Intel Xeon)."]}